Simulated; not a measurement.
{"formula": "Li2MgBr4", "space_group": "Cmmm", "property": "point defect", "of": {"defect": "interstitial Mg"}, "method": {"name": "HSE06 supercell at one k-point, with the atoms held where r²SCAN left them after a search in PBEsol, and corrected for its size", "program": "VASP 6.6.1, with our DFT code for the band gap and the permittivities, and pydefect 0.10.1 for the correction"}, "notes": ["Charges from +2 to 0 were calculated, in a supercell of 56 atoms whose images lie 11.0 Å apart. There, at one mean-value k-point, away from Γ, VASP relaxed seven defect structures with PBEsol, and then, with r²SCAN, the best at each charge that the defect held. A relaxation stops, often at its first step in the second functional, once it is predicted to gain under 4 meV more in the first or 8 meV in the second, and that gain is counted. One that runs out of steps may have up to 50 meV left. The size correction (after Kumagai and Oba) uses a static permittivity of 9.3 to 10.4 by axis.", "Only its likeliest places were calculated, so a lower one may have been missed. Only the nearest neighbours are listed, so longer bonds may be left out.", "The remaining notes are on the crystal's structure and ground state.", "The gap of a halide in r²SCAN is typically 25 to 35% too narrow, by our tests."], "caution": "Some of these results are doubtful; see the notes after them.", "values": {"host_band_gap_eV": 5.8, "stable_charges": [2, 1, 0], "further_charges_may_be_stable": true, "transition_levels": [{"charges": "+2/+1", "above_valence_band_eV": 4.58, "below_conduction_band_eV": 1.22}, {"charges": "+1/0", "above_valence_band_eV": 4.99, "below_conduction_band_eV": 0.81}]}, "structure": {"cell": {"a": 7.791, "b": 11.025, "c": 3.864}, "sites": [["Li", "4e", 0.25, 0.25, 0], ["Mg", "2c", 0.5, 0, 0.5], ["Br", "4g", 0.2615, 0, 0], ["Br", "4j", 0, 0.2579, 0.5]], "relaxed_in": "r²SCAN", "starting_structure": "a calculated one from the Materials Project"}, "ground_state": {"method": "r²SCAN", "program": "our DFT code", "energy_above_hull_meV_per_atom": 2, "magnetic_order": "none"}, "notes_on_the_results": {"notes": ["VASP then ran HSE06 on three of the defect's structures and on the perfect cell, with the atoms held. Those are the states that were stable in r²SCAN or might become so, and the hybrid hasn't tested any other charge. The valence-band top is the perfect cell's highest level, moved by r²SCAN's step from its k-point to the true top, and the gap of 5.8 eV is HSE06's by our DFT code.", "As the Fermi level rises through the gap, the defect's charge goes from +2 to +1, then 0. (+2/+1) lies 4.58 eV above the valence-band top and 1.22 eV below the conduction-band bottom. (+1/0) lies 4.99 eV above the valence-band top and 0.81 eV below the conduction-band bottom. No negative state was found to be stable in the gap.", "Counting from the valence-band top, the study from r²SCAN's energies, in the same gap, has (+2/+1) at 4.75 eV; (+1/0) at 5.25 eV.", "At a charge of +2, it has 6 Br at 2.68 Å. At a charge of +1, with one unpaired electron and 48% of the atoms' spin on one Mg, it has 6 Br at 2.84 Å. At a charge of 0, it has 6 Br at 2.95 Å.", "No run was made at a negative charge, since the search stops where PBEsol shows no level of the defect's own for more electrons, so such a state isn't ruled out.", "HSE06 often makes so wide a gap too narrow, by a few tenths of an eV or, in the widest, by over 2 eV, so levels may lie further from one edge or both than is given, and one just inside the true gap may be missed.", "The remaining notes are on the crystal's structure and ground state.", "Learned potentials relaxed some other structures of this formula and put them higher, and DFT didn't calculate them, so one may still be lower."], "on_the_method": {"known_error": "This sort of defect wasn't checked systematically, but donors' levels deeper than 0.1 eV were 0.3 eV from measured ones on average, and anion vacancies' 0.5 eV."}}, "run_times": {"this_property": ["Our DFT code, r²SCAN single point (7 atoms, 54 k-points): 5 s on 4 vCPUs (Intel Xeon).", "Our DFT code, HSE06 single point with band energies (7 atoms, 45 k-points, bands at 1 k-point): 10 s on 16 vCPUs (Intel Xeon).", "Our DFT code, r²SCAN single point with band energies (7 atoms, 128 k-points, bands at 4 k-points): 6 s on 4 vCPUs (Intel Xeon).", "Our DFT code, r²SCAN DFPT Γ-point phonons, permittivity and Born charges with their ground state (7 atoms, 54 k-points, further k-points of its own for the field's response): 15 s on 16 vCPUs (AMD EPYC).", "pydefect, finite-size charge corrections, 9 runs: 2 to 3 s each on 4 vCPUs (AMD EPYC), summing to 20 s.", "Its runs, timed or not, include those on the perfect crystal, and the semilocal search for the defect's structures."]}}